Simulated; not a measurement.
{"formula": "Ti2Mn2CoRhSi2", "space_group": "P-4m2", "property": "band gap under pressure", "method": {"name": "r²SCAN, from cells of slightly less and more volume with the shape and atoms relaxed, at 0 K", "program": "dft", "known_error": "In our tests of r²SCAN on nine mostly stiff crystals without moments, the gap's dE/d ln V was on average 1.0 eV from the measured one and its dE/dP 7 meV per GPa, though a soft crystal's error per GPa can be many times that."}, "notes": ["The remaining notes are on the crystal's structure and ground state.", "r²SCAN puts the magnetic metals Cr, Fe and Co too low in energy beside many of their compounds, so one that has been made can seem unstable, most of all where that element is among its competing phases.", "In an intermetallic compound, boride, carbide or silicide of a transition metal, the gap in r²SCAN can be too wide as well as too narrow."], "caution": "Some of these results are doubtful; see the notes after them.", "structure": {"cell": {"a": 4.078, "c": 5.778}, "sites": [["Ti", "2g", 0, 0.5, 0.2431], ["Mn", "1a", 0, 0, 0], ["Mn", "1c", 0.5, 0.5, 0.5], ["Co", "1b", 0.5, 0.5, 0], ["Rh", "1d", 0, 0, 0.5], ["Si", "2g", 0, 0.5, 0.7559]], "relaxed_in": "r²SCAN", "starting_structure": "a calculated one from the Open Quantum Materials Database"}, "values": {"gap_slope_with_pressure_meV_per_GPa": 2.9, "gap_slope_with_log_volume_eV": -0.7, "least_direct_gap_slope_with_log_volume_eV": -0.59, "hydrostatic_bulk_modulus_GPa": 239}, "ground_state": {"method": "r²SCAN", "program": "dft", "energy_above_hull_meV_per_atom": 83, "band_gap_eV": 0.3, "magnetic_order": "none"}, "notes_on_the_results": {"notes": ["With 1% less and more volume (steps of 0.01 in ln V), and the shape and atoms relaxed, the pressure changes by +2.44 and −2.33 GPa, which is a bulk modulus of 239 GPa. Each 1% of volume changes a by 0.33% and c by 0.33%.", "The r²SCAN gap changes by +7 meV when squeezed and by −7 meV when stretched, so dE/d ln V is −0.70 eV and dE/dP is 2.9 meV per GPa.", "The least direct gap changes by +6 meV when squeezed and by −6 meV when stretched, so its dE/d ln V is −0.59 eV and its dE/dP is 2.5 meV per GPa.", "A slope of under 1 eV in the volume is within the method's error, so even its sign is unsure."]}, "run_times": {"this_property": ["r²SCAN relaxation in a fixed cell, 5 runs (8 atoms, 392 k-points): from 18 s (1 step) to 31 s (3 steps) on 4 vCPUs (Intel Xeon), summing to 2.1 min.", "r²SCAN single point with band energies, 3 runs (8 atoms, bands at 65 k-points): from 17 s to 18 s (both of those: 256 k-points) on 4 vCPUs (Intel Xeon), summing to 52 s.", "Together these used 12 vCPU-minutes."]}}